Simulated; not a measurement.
{"formula": "NaCuO", "space_group": "I4/mmm", "property": "relaxed structure and formation energy", "method": {"name": "r²SCAN", "program": "dft", "known_error": "On oxides and halides in our tests, it missed measured formation enthalpies by 0.07 eV per atom and volumes by 1% on average. Its competing phases and elements may have used any of our builds. Put on one zero, their energies agreed within 0.13 meV per atom in nine of ten, but about one magnetic run in fifty ended in another state."}, "notes": ["A learned potential took the relaxation's first steps, and DFT finished it. No distortion of lower symmetry was looked for, except any that an order of spins or orbitals brings, so the crystal may be unstable against one.", "The hull is built from a list of measured and predicted phases of these elements, in the same method. Most of those were relaxed by a learned potential and then loosely by DFT, which in a few left the potential's cell as it was.", "In our tests the cohesive energies of 22 transition metals missed by 0.4 eV per atom on average, and a compound carries its elements' errors in proportion.", "The formation energy is relative to bcc Na, fcc Cu and O₂ molecules.", "r²SCAN binds monovalent Cu in oxides too weakly against divalent Cu and the metal, by about 0.1 eV for each Cu atom in our test against measurement. So it makes Cu₂O unstable against CuO and Cu, though the real one is stable.", "r²SCAN puts Cu's and Ag's filled d levels too high, so such a compound's gap is typically 0.8 to 1.5 eV too narrow, and can close."], "structure": {"cell": {"a": 8.748, "c": 4.665}, "sites": [["Na", "8i", 0.3268, 0, 0], ["Cu", "8h", 0.3511, 0.3511, 0], ["O", "8j", 0.2052, 0.5, 0]], "relaxed_in": "r²SCAN", "before_relaxation": {"source": "a measured one from the Crystallography Open Database", "space_group": "I4/mmm", "cell": {"a": 8.861, "c": 4.666}, "sites": [["Na", "8i", 0.3264, 0, 0], ["Cu", "8h", 0.3517, 0.3517, 0], ["O", "8j", 0.2083, 0.5, 0]]}}, "values": {"formation_energy_eV_per_atom": -1.102, "energy_above_hull_meV_per_atom": 0, "cohesive_energy_eV_per_atom": 3.71, "band_gap_eV": 1.67, "gap_is_direct": false, "least_direct_gap_eV": 1.73, "density_g_per_cm3": 3.82, "volume_Å3_per_atom": 14.88, "magnetic_order": "none", "dimensions_of_bonding": 3, "is_polar": false, "nearest_neighbours_Å": {"Cu–O": 1.82, "Na–O": 2.35}, "neighbours": {"Na": "4 O at 2.35 Å [NaO₄, with angles of 94, 100 and 166°]", "Cu": "2 O at 1.82 Å (179° apart) and 2 Cu at 2.61 Å", "O": "2 Cu at 1.82 Å (91° apart) and 4 Na at 2.35 Å [OCu₂Na₄ octahedron, angles 80 to 95°]"}, "shortest_distances_of_other_pairs_Å": {"Na–Na": 3.03, "Na–Cu": 3.08}, "lowest_mixture_of_other_formulas": [{"formula": "Na4Cu2O3", "space_group": "I4_1/a", "share_of_atoms": 0.6, "formation_energy_eV_per_atom": -1.198, "structure_is_by_analogy": true}, {"formula": "NaCu2O2", "space_group": "Pnma", "share_of_atoms": 0.333, "formation_energy_eV_per_atom": -1.0, "structure_is_from": "the Materials Project"}, {"formula": "Cu", "share_of_atoms": 0.067}], "energy_above_that_mixture_meV_per_atom": -50}, "measured": ["Measured at an unlisted temperature: a = 8.861 Å and c = 4.666 Å (Fischer et al., Zeitschrift für anorganische und allgemeine Chemie 585, 75, 1990; COD 1536949). The relaxed volume is 2.6% smaller. In the measured cell, the relaxed fractional coordinates put every atom within 0.03 Å of its measured place.", "Measured: volume 15.27 Å³/atom (diffraction)."], "notes_on_the_results": {"notes": ["Through its 4 O, Na shares edges with 5 Na, and corners with 2 Na (Na–O–Na 166°). That count leaves out Cu.", "Learned potentials relaxed some other structures of this formula and put them higher, and DFT didn't calculate them. The nearest is in space group Cmcm, and is estimated to lie about 75 meV per atom higher.", "The relaxed crystal is itself among the listed phases, one from the Materials Project, and the Materials Project or the COD lists a sample in its space group.", "No moments survive from a start with parallel spins.", "The band gap is indirect, from the zone-boundary point k = (1, 0, 0) to Γ. The least direct gap lies at Γ. Here k is in the reciprocal axes of the conventional cell."]}, "run_times": {"relaxation_and_ground_state": ["r²SCAN single point, 2 runs (12 atoms): 6 s (48 k-points, spin-polarised) and 6 s (256 k-points) on 4 vCPUs (AMD EPYC).", "r²SCAN relaxation (12 atoms, 48 k-points, 5 steps): 6 s on 4 vCPUs (AMD EPYC).", "r²SCAN single point with band energies, 3 runs (12 atoms, 48 k-points): from 5 s (bands at 16 k-points) to 6 s (bands at 10 k-points) on 4 vCPUs (AMD EPYC), summing to 17 s.", "Together these used 2.3 vCPU-minutes."]}}